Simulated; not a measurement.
{"formula": "KCdP", "space_group": "P4/nmm", "property": "refractive index and optical absorption", "method": {"name": "r²SCAN+rVV10 by independent particles, moved to HSE06's gap, without excitons, local fields, phonons or spin–orbit coupling", "program": "dft", "known_error": "In our tests on 54 crystals with direct gaps over 1.2 eV, it missed the refractive index measured below the gap by 3% on average, while Abbe numbers were about a quarter too high, and absorption near the edge was often only half the measured."}, "notes": ["The onsets share the error of HSE06's gap. In our tests on 150 semiconductors to which it gave 1 to 4 eV, HSE06 missed the measured gap by 0.3 eV on average, and was up to about 1 eV too narrow in ionic ones."], "caution": "Some of these results are doubtful; see the notes after them.", "structure": {"origin_choice": 2, "cell": {"a": 4.443, "c": 7.684}, "sites": [["K", "2c", 0.25, 0.25, 0.3539], ["Cd", "2a", 0.75, 0.25, 0], ["P", "2c", 0.25, 0.25, 0.7962]], "relaxed_in": "r²SCAN+rVV10", "starting_structure": "a calculated one, made by putting other elements into a structure from the Materials Project or the Crystallography Open Database and relaxing it with the learned potential PET-OMat"}, "values": {"refractive_index_at_long_wavelengths": 2.8, "electronic_permittivity": 7.82, "refractive_index_at_589_nm": 3.2, "refractive_index_at_589_nm_by_polarisation": {"across c": 3.23, "along c": 3.14}, "birefringence_at_long_wavelengths": 0.167, "birefringence_at_589_nm": 0.086, "abbe_number": null, "onset_of_direct_absorption_at_1_per_μm_eV": 1.4, "onset_above_band_gap_eV": 0.07, "onset_of_direct_absorption_at_10_per_μm_eV": 2.55, "direct_absorption_at_589_nm_per_μm": 5.4, "efficiency_of_an_ideal_solar_cell_0.5_μm_thick_by_direct_absorption_percent": 30.1}, "ground_state": {"method": "r²SCAN+rVV10", "program": "dft", "energy_above_hull_meV_per_atom": 0, "magnetic_order": "none"}, "notes_on_the_results": {"notes": ["Every transition is moved up by 0.30 eV, which makes the least direct gap 1.35 eV, as in HSE06. The band gap in HSE06 is 1.33 eV, and without phonons nothing is absorbed between the two.", "The transition across r²SCAN+rVV10's least direct gap, at Γ, is allowed: its Kane energy 2|p|²/m is 4.36 eV, as a mean over polarisations (6.5 across c and 0.00 along c). That is summed over the 2 transitions within about 0.03 eV of the lowest.", "Some polarisation reaches 1 per μm at 1.38 eV, and at 1.92 eV all of them do, a spread of 0.54 eV. By axis, it is first reached at 1.38 eV across c and 1.92 eV along c.", "Up to 8 eV, the mean ε₂, smoothed by 0.1 eV, has a peak of 13 at 4.4 eV.", "Light of 589 nm lies above the direct gap, so the index there is the real part of a complex one, which we haven't tested and which can change fast with the wavelength. The mean index rises by 0.2316 from 656 to 486 nm, for an Abbe number of 9.5, which doesn't count, since the crystal absorbs at or near those wavelengths.", "Sunlight (AM1.5G) offers 35.3 mA/cm² above the band gap of 1.33 eV, of which a film 500 nm thick on a mirror, with no reflection at its front, absorbs 31.7. With only the radiative loss of a perfect absorber with that gap, a film's efficiency would be 30.1%.", "The remaining notes are on the crystal's structure and ground state.", "An estimate puts this formula's other structure higher. It rests on a stored DFT result in the DFT code's r²SCAN, shifted by a fit to the scale of the DFT code's r²SCAN+rVV10. Only the shift depends on a structure that a learned potential relaxed.", "At its size, the gap in r²SCAN+rVV10 is typically 20 to 40% too narrow, by our tests, and can be under half the real one."]}, "run_times": {"this_property": ["HSE06 single point with band energies (6 atoms, 108 k-points, bands at 3 k-points): 8 s on 16 vCPUs (AMD EPYC).", "r²SCAN+rVV10 single point with independent-particle optics (6 atoms, 100 k-points, 50-point k-mesh for the optics, 63 bands, k·p interpolation between the k-points): 12 s on 4 vCPUs (AMD EPYC).", "r²SCAN+rVV10 single point with independent-particle optics (6 atoms, 100 k-points, 1 k-point for the optics, 10 empty bands): 6 s on 4 vCPUs (AMD EPYC).", "Together these used 3.3 vCPU-minutes."]}}